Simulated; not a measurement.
{"formula": "NpTaO5", "space_group": "C2/c", "property": "band gap", "method": {"name": "HSE06, without phonons or spin–orbit coupling", "program": "dft", "known_error": "We have no test on such magnets, and in our tests on four magnetic dioxides of actinides HSE06 missed the measured gap by 0.3 eV on average."}, "notes": ["Whether the gap is direct is judged in the zone of the magnetic cell, which is twice as large as the crystal's primitive cell and folds its bands.", "Spin–orbit coupling, which is left out, splits a partly filled f shell, and may change this gap markedly.", "The remaining notes are on the crystal's structure and ground state.", "A partly filled 5f shell has several states in r²SCAN, and a calculation can end in one that is up to 0.1 eV per atom above the lowest, with another gap and another ranking of the magnetic orders.", "The ground state's moments on neptunium are the spins alone, without the orbital moments that spin–orbit coupling brings. The real moments on neptunium, and their order, may be quite different, or they may vanish.", "r²SCAN puts the filled 5f levels of neptunium too high and the empty ones too low, so the real gap may be much wider than r²SCAN's, as it was by 1.5 to 2 eV in our tests of three dioxides.", "r²SCAN can choose the wrong magnetic order, or give one to a crystal that really has none."], "caution": "The crystal's structure or ground state is in some doubt; see the notes after the results.", "values": {"band_gap_eV": 3.34, "gap_type": "indirect", "least_direct_gap_eV": 3.39, "band_gap_with_spin_orbit_eV": null}, "structure": {"cell": {"a": 8.781, "b": 6.474, "c": 7.608, "beta": 115.69}, "sites": [["Np", "4e", 0, 0.4611, 0.25], ["Ta", "4a", 0, 0, 0], ["O", "4e", 0, 0.0734, 0.25], ["O", "8f", 0.0119, 0.2968, 0.9676], ["O", "8f", 0.2461, 0.4719, 0.3689]], "relaxed_in": "r²SCAN", "starting_structure": "a calculated one from the Alexandria database"}, "ground_state": {"method": "r²SCAN", "program": "dft", "energy_above_hull_meV_per_atom": 19, "band_gap_eV": 1.33, "band_gap_with_spin_orbit_eV": 1.21, "magnetic_order": "antiferromagnetic"}, "notes_on_the_results": {"notes": ["HSE06 with spin–orbit coupling isn't set up here for magnets. The change that the coupling makes in r²SCAN would leave a gap of 3.22 eV, but what it does to this partly filled shell there needn't hold in HSE06.", "The remaining notes are on the crystal's structure and ground state.", "In its magnetic order, a distortion shifts atoms by up to 0.03 Å, which is averaged out in the structure that is given."]}, "run_times": {"this_property": ["HSE06 single point with band energies, 2 runs (28 atoms, 24 k-points, bands at 6 k-points, spin-polarised): 52 to 79 min each on 16 vCPUs (Intel Xeon).", "PBEsol+U single point, 2 runs (28 atoms, 8 k-points, spin-polarised): 31 s to 5.4 min each on 4 vCPUs (AMD EPYC).", "PBEsol+U search for the lowest filling of the orbitals (28 atoms, 8 k-points, spin-polarised, light settings): 6.7 min on 4 vCPUs (AMD EPYC).", "Together these used 36 vCPU-hours."]}}